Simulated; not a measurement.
{"formula": "Y7Rh20B14", "space_group": "Fmmm", "property": "electric field gradients and quadrupole couplings", "method": {"name": "r²SCAN", "program": "dft", "known_error": "In our tests on 74 crystals, 83 quadrupole couplings of various elements lay typically 10% from the measured ones, and within 25% four times in five, though small ones can be far off."}, "notes": ["The gradients are for atoms at rest. Vzz is the tensor's principal value of largest size. A coupling is the size of eQVzz/h, for the isotope's tabulated quadrupole moment Q (Stone, IAEA, INDC(NDS)-0833, 2021). A site's number counts its element's sites in the structure's order."], "caution": "Some of these results are doubtful; see the notes after them.", "values": {"sites": {"Y1": {"Vzz_1e21_V_per_m2": 9.3, "asymmetry": 0.0}, "Y2": {"Vzz_1e21_V_per_m2": 9.71, "asymmetry": 0.01}, "Y3": {"Vzz_1e21_V_per_m2": 10.1, "asymmetry": 0.04}, "Y4": {"Vzz_1e21_V_per_m2": -7.42, "asymmetry": 0.87}, "Rh1": {"Vzz_1e21_V_per_m2": -6.01, "asymmetry": 0.29}, "Rh2": {"Vzz_1e21_V_per_m2": -3.89, "asymmetry": 0.21}, "Rh3": {"Vzz_1e21_V_per_m2": 5.5, "asymmetry": 0.67}, "Rh4": {"Vzz_1e21_V_per_m2": 6.2, "asymmetry": 0.46}, "Rh5": {"Vzz_1e21_V_per_m2": 5.98, "asymmetry": 0.55}, "Rh6": {"Vzz_1e21_V_per_m2": 5.92, "asymmetry": 0.64}, "Rh7": {"Vzz_1e21_V_per_m2": 4.39, "asymmetry": 0.98}, "B1": {"Vzz_1e21_V_per_m2": -0.37, "asymmetry": 0.07, "Vzz_axis": "along c", "isotope": "11B", "quadrupole_coupling_size_MHz": 0.365, "highest_NQR_line_MHz": 0.182}, "B2": {"Vzz_1e21_V_per_m2": 0.85, "asymmetry": 0.9, "Vzz_axis": "at 88° to its shortest bond (to Rh)", "isotope": "11B", "quadrupole_coupling_size_MHz": 0.836, "highest_NQR_line_MHz": 0.47}, "B3": {"Vzz_1e21_V_per_m2": -0.34, "asymmetry": 0.16, "Vzz_axis": "along c", "isotope": "11B", "quadrupole_coupling_size_MHz": 0.334, "highest_NQR_line_MHz": 0.168}, "B4": {"Vzz_1e21_V_per_m2": -0.22, "asymmetry": 0.14, "Vzz_axis": "along c", "isotope": "11B", "quadrupole_coupling_size_MHz": 0.213, "highest_NQR_line_MHz": 0.107}}}, "structure": {"cell": {"a": 5.415, "b": 9.406, "c": 42.416}, "sites": [["Y", "4a", 0, 0, 0], ["Y", "8i", 0, 0, 0.0731], ["Y", "8i", 0, 0, 0.1461], ["Y", "8i", 0, 0, 0.2201], ["Rh", "8f", 0.25, 0.25, 0.25], ["Rh", "8i", 0, 0, 0.3188], ["Rh", "8i", 0, 0, 0.3902], ["Rh", "8i", 0, 0, 0.4632], ["Rh", "16j", 0.25, 0.25, 0.0367], ["Rh", "16j", 0.25, 0.25, 0.1099], ["Rh", "16j", 0.25, 0.25, 0.1824], ["B", "8h", 0, 0.3333, 0], ["B", "16m", 0, 0.1543, 0.2821], ["B", "16m", 0, 0.1669, 0.4269], ["B", "16m", 0, 0.1692, 0.3543]], "relaxed_in": "r²SCAN", "starting_structure": "a guess, made by putting other elements into another crystal's structure, and relaxing or resizing it with learned potentials"}, "ground_state": {"method": "r²SCAN", "program": "dft", "energy_above_hull_meV_per_atom": 4, "magnetic_order": "none"}, "notes_on_the_results": {"notes": ["At B4, a coarser mesh of k-points changes the gradient by 5%.", "By Löwdin's projections, B1's p orbital along the axis of Vzz holds 0.86 electrons, and the two across it 0.83 each on average; B2's p orbital along the axis of Vzz holds 0.78 electrons, and the two across it 0.87 each on average; B3's p orbital along the axis of Vzz holds 0.86 electrons, and the two across it 0.84 each on average. These counts move charge from anions to cations, so they compare only between sites with like neighbours, and to about 0.03 electron. In our tests an imbalance of under 0.2 electron followed the gradient poorly.", "At Y1, Y2, Y3, Y4, Rh1, Rh2, Rh3, Rh4, Rh5, Rh6 and Rh7, a coarser mesh of k-points may change the gradient by up to a quarter, or by 0.04 × 10²¹ V/m² where it is small.", "Where the asymmetry is near 1, Vzz's sign and axis say little."]}, "run_times": {"this_property": ["r²SCAN single point with electric field gradients, 2 runs (41 atoms): 53 s (200 k-points) and 72 s (100 k-points) on 16 vCPUs (Intel Xeon).", "r²SCAN single point (41 atoms, 200 k-points): 1.8 min on 16 vCPUs (Intel Xeon).", "Together these used 62 vCPU-minutes."]}}